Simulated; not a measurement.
{"film": "amorphous In–Ga–Zn oxide (In:Ga:Zn = 2:1:3)", "defect": "an oxygen vacancy", "method": "Plane-wave PAW DFT in VASP 6.6.1, with the potentials In_d, Ga_d_GW, Zn, O and H, at 450 eV, in a periodic amorphous cell of about 72 metal atoms, made self-consistent at the one k-point (¼, ¼, ¼). Each run begins with a rough one in PBEsol, which in a charged cell gives a BRMIX warning, as it starts from neutral atoms. Every run is a single point at a structure that r²SCAN relaxed in our DFT code, in a cell that a learned potential had quenched. A defect's structure is a minimum from a search about one site. It needn't be the lowest there, nor its charge the stable one. The cell has one defect for about 100 O, and a uniform background cancels any charge. Its O are matched to the perfect film's by the least movement, which also names any vacant site, and a distance from the defect is from the nearest of that site and its H. r²SCAN and LAK are meta-GGAs, and HSE06 is a screened hybrid. A shift is a core electron's binding energy, as XPS sees it, less its element's mean in the perfect cell. An initial-state shift has no hole, and is that of the depth of r²SCAN's 1s level, for the metals too. A shift with the hole comes from the cost in total energy of taking an electron from one atom's O 1s, In 3d, Ga 2p or Zn 2p shell and out of the cell, while the valence electrons relax, without spin, and the atoms and the other core electrons are held. That cost less the 1s level's depth is set against its mean over eight O, or two atoms of that metal, drawn at random from the perfect cell, and the difference is added to the initial-state shift. A defect's cell is aligned with the perfect one on the levels of the half of the atoms that lie furthest from the defect. The atoms described are any hydroxyl's O, the nearest metal to any H on metal and, where electrons are trapped, the nearby metal or pair of metals whose spheres gain most s electrons in r²SCAN. Beside an H, those must also match the metals that hold the electrons in our DFT code. If that leaves no O or no metal, the most changed one is added, which is that within 4 Å whose 1s level the defect moves most, up or down. In, Ga and Zn count as bonded to O within 2.65, 2.35 and 2.5 Å, and to H within 2.45, 2.2 and 2.25, and H to O within 1.3.", "film's_making": "The film is modelled by 7 cubic, periodic and stoichiometric cells of 162 atoms, with no surface and no hydrogen of their own. A learned potential cooled each from a melt, at 10 K/ps from 1,900 to 700 K, at no pressure. 3 more of this film's cells were dropped for beginning to crystallise. r²SCAN relaxed the cells to zero pressure, though a cube keeps a shear stress of about 1 GPa, and aged them: it put a vacancy (neutral, and +2) or a proton at each O, or a hydride beside each metal atom, relaxed, undid that and relaxed again, and kept any form that was over 0.04 eV lower with no O–O or metal–metal bond. A wider search can still find lower ones. A sputtered or ALD film isn't made so, and its structure may differ.", "known_errors": "An initial-state shift can have the wrong sign beside a defect: in our first 450 or so defects, r²SCAN's hole added 0.4 to 1.0 eV at a hydroxyl, and took 0.3 to 1.0 eV from a metal with trapped electrons, 0.2 ± 0.1 from a hydride's metal and 0.1 ± 0.2 from an O beside a vacancy. Beside a charged defect that was alone, with no free carriers, the shifts would be roughly 0.2 eV higher for each positive charge and lower for each negative one, which can be 100% of them, and that isn't added. The few drawn atoms leave the zero of the shifts with a hole unsure by about 0.04 eV, or 8% of a shift of 0.5 eV. In five defects' cells, a cutoff of 600 eV or four k-points moved r²SCAN's shifts by at most 0.01 eV, or 2% of their mean size. Between gases, such shifts were within about 5% of those of PySCF with all electrons, though each metal had only two or three gases. No larger cell was tried, and no second code has repeated a film.", "lab_check": "Against hydroxyls' measured O 1s shifts in eight crystalline hydroxides and oxyhydroxides, r²SCAN's were 14% (0.16 eV) off on average, mostly too small, which passes our bar of 25%. LAK's and HSE06's were 12% off. In amorphous InGaZnO₄, ZnGa₂O₄ and ZnAl₂O₄, seven separations of O 1s from a metal's line, less the same in that metal's own oxide, were 92% (0.23 eV) off in r²SCAN, which misses that bar, though the sources themselves scatter by 0.1 to 0.3 eV. The shifts of metal–metal bonds in GaSe and InSe had the right sign and were 33% too small, but are too few for a test. No shift at a vacancy or a hydride was checked.", "series": "XPS shifts: oxygen vacancies in amorphous In–Ga–Zn oxide (In:Ga:Zn = 2:1:3)", "cell": {"name": "cell 1, site 143", "atoms_with_no_defect": "In24 Ga12 Zn36 O90", "side_Å": 12.56, "film's_density_g/cm³": 6.06}, "charge": "0", "metals_about_the_vacant_site_in_the_perfect_film": "InZn2", "atoms_within_4_Å_of_the_defect_or_described_below,_by_their_numbers_in_this_cell,_xyz_in_Å": "the vacant site: 0.00 0.00 0.00; In 17: -0.24 0.51 -1.09; Zn 37: 2.02 -0.76 -0.67; Zn 50: 0.36 -2.25 0.70; O 72: -1.32 -1.01 -2.11; O 122: -1.44 2.23 -0.55; O 159: 0.43 -1.35 2.39; In 22: -1.55 2.03 1.52; Zn 70: 1.06 0.50 2.88; O 160: 0.73 1.63 -2.61; O 75: 0.69 2.26 2.16; O 126: -1.64 -2.57 1.03; O 114: -1.39 0.58 2.94; O 99: 0.44 -3.16 -0.96; O 85: 2.54 -2.24 0.48; In 0: -2.64 -2.22 -0.86; Zn 64: 2.15 2.71 0.98; In 11: -2.02 -1.37 2.67; O 113: -3.62 -0.33 -0.48; Zn 46: -0.11 -2.54 -2.69; O 103: 2.99 0.23 2.37; O 83: 3.45 -0.46 -1.91", "about_this_form": ["The film doesn't go back once this defect is undone, so its changes include a lasting rearrangement."], "atoms": [{"line": "O 1s of atom 113", "is": "the most changed O within 4 Å", "neighbours_(and_how_many_O_each_metal_has)": "Ga at 1.79 Å (4 O), In at 2.15 Å (6 O), In at 2.16 Å (6 O)", "from_the_defect_Å": 3.67, "in_the_perfect_film": "Ga at 1.85 Å (4 O), In at 2.19 Å (6 O), In at 2.24 Å (6 O), In at 2.39 Å (6 O)", "moved_from_there_Å": 0.3, "initial-state_shift_in_r²SCAN_eV": -0.13, "of_which_the_change_from_the_perfect_film_eV": -0.61, "shift_with_the_hole_eV": {"r²SCAN": 0.01, "LAK": 0.05, "HSE06": 0.02}}, {"line": "In 3d of atom 17", "is": "a metal with a share of the trapped electrons", "neighbours": "O at 2.11, 2.13 and 2.17 Å; nearest metal Zn at 2.63 Å", "from_the_defect_Å": 1.23, "in_the_perfect_film": "O at 2.10, 2.13, 2.15, 2.17, 2.39 and 2.44 Å; nearest metal Zn at 2.95 Å", "moved_from_there_Å": 1.23, "s_electrons_gained_in_r²SCAN": 0.16, "initial-state_shift_in_r²SCAN_eV": 0.47, "of_which_the_change_from_the_perfect_film_eV": 0.19, "shift_with_the_hole_eV": {"r²SCAN": -0.03, "LAK": -0.06, "HSE06": 0.01}}], "other_atoms_within_4_Å": {"columns": "the atom (and its neighbours), its distance from the defect in Å, its initial-state shift in r²SCAN, and the change in that from the perfect film, in eV", "rows": ["Zn 37 (2 O, was 3 O) 2.26 1.43 0.18", "Zn 50 (4 O, was 5 O) 2.39 0.34 0.88", "O 72 (In3Zn) 2.68 -0.15 -0.11", "O 122 (In2Zn, was In3Zn) 2.72 0.28 0.06", "O 159 (In2Zn2) 2.78 -0.31 0.37", "In 22 (5 O) 2.97 0.23 0.14", "Zn 70 (5 O) 3.11 -0.62 0.21", "O 160 (In3Zn, was In3Zn2) 3.16 0.18 -0.20", "O 75 (InZn3) 3.20 -0.03 -0.01", "O 126 (In3Zn) 3.22 0.20 0.31", "O 114 (In3Zn) 3.30 -0.24 0.35", "O 99 (InZn2, was InZn3) 3.33 -0.55 0.47", "O 85 (GaZn3) 3.42 0.36 0.31", "In 0 (6 O) 3.55 -0.13 -0.18", "Zn 64 (4 O) 3.60 -0.07 -0.19", "In 11 (6 O) 3.62 0.14 0.32", "Zn 46 (5 O, was 4 O) 3.70 0.05 0.09", "O 103 (InGaZn) 3.82 -0.10 0.13", "O 83 (In2Zn2) 3.97 0.23 -0.35"]}, "initial-state_shifts_in_r²SCAN_of_the_cell's_89_O": {"mean_change_from_the_perfect_film_of_the_12_within_4_Å_eV": 0.06, "greatest_eV": {"here": 0.72, "at_the_same_sites_in_the_perfect_film": 0.59}, "number_over_+0.8_eV": {"here": 0, "at_the_same_sites_in_the_perfect_film": 0}}, "mean_seconds_for_one_hole_on_16_vCPUs,_with_the_last_two_starting_from_r²SCAN's_orbitals": {"the start in PBEsol": 260, "r²SCAN": 457, "LAK": 572, "HSE06": 2788}, "run_times": ["r²SCAN ground state, with core levels and field gradients, in VASP, 2 runs (161 to 162 atoms): 613 to 709 s each on 16 vCPUs (AMD EPYC, Intel Xeon).", "single points with a core hole in r²SCAN, then LAK, then HSE06, in VASP, 2 runs (161 atoms): 3,654 to 4,502 s each on 16 vCPUs (Intel Xeon).", "LAK ground state, with core levels and field gradients, in VASP (161 atoms): 691 s on 16 vCPUs (Intel Xeon).", "HSE06 ground state, with core levels and field gradients, in VASP (161 atoms): 3,066 s on 16 vCPUs (AMD EPYC)."]}